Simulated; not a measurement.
{"formula": "SrAg4As2", "space_group": "R-3m", "property": "band gap", "method": {"name": "HSE06, without phonons or spin–orbit coupling", "program": "dft", "known_error": "In our tests HSE06 closed several narrow gaps, of up to 0.3 eV, and an optical one of 0.75 eV. A zero can also be false where the real crystal has a lower symmetry."}, "structure": {"cell": {"a": 4.576, "c": 24.315}, "sites": [["Sr", "3a", 0, 0, 0], ["Ag", "6c", 0, 0, 0.1457], ["Ag", "6c", 0, 0, 0.4309], ["As", "6c", 0, 0, 0.2562]], "relaxed_in": "r²SCAN", "starting_structure": "a guess, made by putting other elements into another crystal's structure, and relaxing or resizing it with learned potentials"}, "values": {"band_gap_eV": 0.0}, "ground_state": {"method": "r²SCAN", "program": "dft", "energy_above_hull_meV_per_atom": 24, "band_gap_eV": 0.0, "magnetic_order": "none"}, "notes_on_the_results": {"notes": ["The valence and conduction bands overlap, by at least 0.17 eV.", "The remaining notes are on the crystal's structure and ground state.", "Another structure of this formula, one from Alexandria in space group P4_2/mnm, lies 17 meV per atom below the crystal."]}, "run_times": {"this_property": ["HSE06 single point with band energies (7 atoms, 108 k-points, bands at 4 k-points): 21 s on 16 vCPUs (AMD EPYC)."]}}